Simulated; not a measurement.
{"formula": "Cd2Fe3O8", "space_group": "C2", "property": "Mössbauer parameters", "of": {"nucleus": "57Fe"}, "method": {"name": "r²SCAN", "program": "dft", "known_error": ""}, "notes": ["The parameters are for atoms at rest. Velocities are for the γ ray of 14.41 keV. They are calculated without the U, on the structure and in the magnetic order that r²SCAN+U gave. The splitting has the sign of eQVzz, for the excited level's tabulated quadrupole moment Q of +160 mb (Stone, IAEA, INDC(NDS)-0833, 2021). A site's number counts its element's sites in the structure's order.", "The isomer shift is against α-iron, at room temperature, from the density at the nucleus by a straight line that is fitted to the measured shifts of 37 sites. It puts iron(III) oxides about 0.1 mm/s too high, and high-spin iron(II) salts as much too low. A negative field opposes the moment. The field isn't given as a value for a crystal with a gap, or with O, S, F, Cl or Br, since in high-spin iron(III) salts the functional gives only about 55% of the measured one, and in high-spin iron(II) salts the orbital and dipolar parts, which are left out, can cancel most of it.", "The gradients are those of the magnetic state, whose order, uneven filling of the orbitals or slight distortion can give a site a gradient or an asymmetry that the structure's symmetry forbids.", "Where the asymmetry is near 1, the signs and Vzz's axis say little.", "The remaining notes are on the crystal's structure and ground state.", "In our tests on oxides, the gap in r²SCAN with a U missed measured ones by 0.5 eV on average, and was about as often too wide as too narrow.", "r²SCAN+U can choose the wrong magnetic order, or give one to a crystal that really has none.", "With a U, an order of the d orbitals can distort a crystal far more than it really does."], "caution": "The crystal's structure or ground state is in some doubt; see the notes after the results.", "structure": {"cell": {"a": 10.69, "b": 5.983, "c": 4.976, "beta": 108.67}, "sites": [["Cd", "4c", 0.2209, 0, 0.6589], ["Fe", "2a", 0, 0.2359, 0], ["Fe", "2a", 0, 0.7628, 0], ["Fe", "2b", 0, 0.5042, 0.5], ["O", "4c", 0.0965, 0.5153, 0.8928], ["O", "4c", 0.1043, 0.2868, 0.4072], ["O", "4c", 0.1078, 0.7144, 0.4098], ["O", "4c", 0.1103, 0.9851, 0.9644]], "relaxed_in": "r²SCAN+U (U = 2.5 eV on Fe)", "starting_structure": "a guess, made by putting other elements into another crystal's structure, and relaxing or resizing it with learned potentials"}, "values": {"sites": {"Fe1": {"isomer_shift_mm_per_s": 0.43, "quadrupole_splitting_mm_per_s": 0.6, "Vzz_1e21_V_per_m2": 3.44, "asymmetry": 0.5, "Vzz_axis": "at 52° to its shortest bond (to O)", "contact_hyperfine_field_T": null, "spin_moment_in_atomic_sphere_μB": 3.7}, "Fe2": {"isomer_shift_mm_per_s": 0.08, "quadrupole_splitting_mm_per_s": -0.92, "Vzz_1e21_V_per_m2": -5.12, "asymmetry": 0.7, "Vzz_axis": "towards a neighbouring O", "contact_hyperfine_field_T": null, "spin_moment_in_atomic_sphere_μB": 3.02}, "Fe3": {"isomer_shift_mm_per_s": -0.2, "quadrupole_splitting_mm_per_s": 0.39, "Vzz_1e21_V_per_m2": 2.08, "asymmetry": 0.92, "Vzz_axis": "towards a neighbouring O", "contact_hyperfine_field_T": null, "spin_moment_in_atomic_sphere_μB": 2.4}}, "mean_isomer_shift_mm_per_s": 0.1}, "ground_state": {"method": "r²SCAN+U", "program": "dft", "energy_above_hull_meV_per_atom": 86, "magnetic_order": "ferrimagnetic", "kind_of_order_is_decided_in_this_method": false}, "notes_on_the_results": {"notes": ["At Fe1 the calculation gives a contact hyperfine field of −31.7 T.", "At Fe2 the calculation gives a contact hyperfine field of −16.8 T.", "At Fe3 the calculation gives a contact hyperfine field of −11.4 T.", "By Löwdin's projections, Fe1's d orbitals hold 5.88 electrons, and dxy + dx²−y² − (dxz + dyz)/2 − dz² is +0.01, with z along the axis of Vzz; Fe2's d orbitals hold 5.90 electrons, and dxy + dx²−y² − (dxz + dyz)/2 − dz² is −0.24, with z along the axis of Vzz; Fe3's d orbitals hold 5.91 electrons, and dxy + dx²−y² − (dxz + dyz)/2 − dz² is −0.03, with z along the axis of Vzz. These counts move charge from anions to cations, so they compare only between sites with like neighbours, and to about 0.03 electron. A positive imbalance makes Vzz more positive, but uneven p orbitals, which aren't counted, often outweigh it.", "The remaining notes are on the crystal's structure and ground state.", "The crystal's relaxation began in space group C2/m with 13 atoms in the primitive cell, and didn't keep that symmetry.", "The magnetic order is undecided, since most of the net moment is that of Fe spins, alone or in chains or layers, on which the other spins' couplings largely cancel, and no order was obtained that differs only in that these alternate.", "Against the structure on which the magnetic orders were first compared, the lowest one's relaxation shifts atoms by up to 0.09 Å.", "The electrons with a U may settle in several states, and this is the lowest that a search found in this cell."]}, "run_times": {"this_property": ["r²SCAN single point (13 atoms, 72 k-points, spin-polarised): 40 s on 4 vCPUs (Intel Xeon).", "r²SCAN single point, 2 runs (13 atoms, 270 k-points, spin-polarised): 54 to 69 s each on 16 vCPUs (Intel Xeon).", "r²SCAN single point with electric field gradients (13 atoms, 270 k-points, spin-polarised): 47 s on 16 vCPUs (Intel Xeon).", "Together these used 48 vCPU-minutes."]}}